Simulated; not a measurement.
{"material": "amorphous In₂O₃", "defect": "Nb in place of In", "method": "These results are calculated by density functional theory, in the hybrid HSE06 unless a key names another functional. The film is modelled by 6 periodic cells, with no surface, which were chosen from 8 for a low energy and a wide gap. First the learned potential PET-MAD-S 1.6 quenched them from the melt at about 60 K/ps, with springs to keep hot anions from pairing. r²SCAN then aged each by keeping whichever of over 100 local disturbances lowered it, and r²SCAN+rVV10 relaxed it to zero stress. Plain r²SCAN then relaxed its atoms once more. Each site is a random In atom of a cell. The film only relaxes about the defect, and isn't melted or annealed with it, so an impurity that was there during growth may be bonded otherwise. Our plane-wave PAW DFT code relaxed each charge at fixed volume and spin, first in r²SCAN (500 eV) from distorted starts and from the neighbouring charges' structures, and then in HSE06 (450 eV) from the best of those, at the k-point (¼, ¼, ¼), with Γ too for the band edges. Spin–orbit coupling and zero-point motion are left out. Charged cells have Kumagai and Oba's correction, and vertical levels that of Gake et al., both in our own code, with the film's dielectric constants from perturbation theory in r²SCAN, at Γ in one to three of its cells.", "known_error": "In our tests, mostly on vacancies, H and main-group guests in oxides and nitrides, a site's thermodynamic level in HSE06 moved by 0.05 eV in VASP at the same structures (root mean square), by 0.2 in a cell four times as large, and by 0.2 with 60% more starts, which moved a mean of six sites by 0.1. Most hardly moved, and a few by 1 eV or more. Those starts moved HSE06's vertical levels by 0.4 eV, and formation energies in both HSE06 and r²SCAN by 0.2, apart from two sites in Si₃N₄. Where we compared them, HSE06's gaps of such cells lay from about 1.5 eV under measured ones (SiO₂ and AlN) to about 1 over (Nb₂O₅), so whether a level near an edge is in a real film's gap isn't settled.", "check_against_measurements": "In HSE06, eleven vertical levels in amorphous oxides were 0.9 eV from measured absorption, photoemission and detrapping energies (root mean square), which misses our bar of 0.6, though an absorption also has the attraction that these leave out. The error in a change was 1.2 eV, against 2.1 for predicting none. HSE06's thermodynamic levels in two silicate glasses failed against redox potentials in melts: under 80% of pairs were in order, and changes were worse than predicting none. A melt compensates each charge and these cells don't, and the errors follow the defect's charge, by about 1 eV for each unit.", "definitions": "A level is the Fermi level at which two relaxed charges are equal in energy, whatever barrier lies between them. A vertical level keeps the atoms of its first charge, and has no attraction between electron and hole. Each method's edges are its own highest filled and lowest empty levels of the same cell with nothing added. They can be tail states, and they and the film's own traps can lie on the miscoordinated atoms that a fast quench leaves. U is the level at which a charge gains an electron less that at which it loses one. It is given only at sites where every carrier is on or beside the defect, and the spin on the Nb changes in both steps with no bond between anions made or broken, so its mean needn't be the difference of the mean levels. A carrier counts as spread if under about half of it lies in a sphere of 15 atoms' volume. So small a cell can't hold a shallow, hydrogen-like state. A state with no unpaired electron is spin-restricted. Each method has its own state of each charge, which is the lowest that it found, except that one with a spread carrier has to be 0.7 eV lower to count, and one with a carrier trapped elsewhere 0.5 eV. Charges that weren't tried can be lower, as the film itself can trap further carriers. A bond is any contact within 0.45 Å of the covalent radii's sum that no third atom bridges at over 80°. Formation energies have the Fermi level at the method's own valence edge, and exchange atoms with bcc Nb and tetragonal In. They leave out what the glass itself gained, where undoing the defect shows a gain. If the Nb held all the change, its formal valence would be the charge plus 3. An atom's spin or share is that in its Voronoi cell.", "charges_tried": ["+2", "+1", "0", "−1"], "site": "3 of 6", "place_angstrom": [7.95, 8.87, 3.91], "bonds_of_the_In_that_was_there_in_r2scan": "O at 2.10, O at 2.15, O at 2.19, O at 2.19, O at 2.25, O at 2.30 Å", "the_host_cells_atoms_by_number_of_bonds_in_r2scan": {"In": {"5": 12, "6": 27, "7": 3}, "O": {"3": 9, "4": 54}}, "structure_before_relaxing_made_from_the_r2scan_host": {"lattice_angstrom": [[11.157, -0.24, 0.018], [-0.244, 11.034, -0.193], [0.017, -0.194, 11.084]], "positions_angstrom": {"In1": [0.47, 8.95, 3.51], "In2": [3.55, 8.64, 10.26], "In3": [1.09, 5.48, 7.4], "In4": [9.21, 4.5, 9.95], "In5": [7.95, 6.46, 6.85], "In6": [1.01, 10.67, 9.83], "In7": [0.74, 6.39, 1.38], "In8": [0.86, 4.03, 4.41], "In9": [8.56, 1.21, 9.35], "In10": [11.67, 1.39, 7.48], "In11": [6.11, 6.5, 10.21], "In12": [6.25, 3.25, 8.93], "In13": [3.61, 3.58, 2.26], "In14": [5.99, 6.28, 3.59], "In15": [4.14, 3.35, 5.49], "In16": [9.55, 10.64, 0.84], "In17": [5.46, 0.88, 3.47], "In18": [9.49, 3.65, 6.98], "In19": [9.84, 6.18, 4.03], "In20": [6.58, 3.97, 1.04], "In21": [2.51, 0.36, 5.22], "In22": [7.52, 0.49, 6.23], "In23": [6.46, 9.7, 0.56], "In24": [8.75, 7.3, 1.02], "In25": [5.17, 8.95, 5.55], "In26": [1.12, 2.9, 10.88], "In27": [4.37, 0.89, 0.36], "In28": [7.74, 9.24, 8.67], "In29": [1.61, 0.7, 2.09], "In30": [5.0, 0.0, 8.32], "In31": [10.63, 7.41, 9.22], "In32": [3.22, 5.49, 10.63], "In33": [4.6, 6.03, 7.37], "In34": [2.7, 6.57, 4.72], "In35": [7.37, 3.56, 4.64], "In36": [2.17, 9.01, 7.15], "In37": [3.51, 8.71, 2.14], "In38": [9.76, 3.06, 2.04], "In39": [10.11, 0.87, 4.12], "In40": [3.2, 2.87, 8.47], "In41": [10.21, 9.56, 6.38], "O42": [4.48, 7.74, 3.77], "O43": [10.48, 7.41, 2.28], "O44": [2.34, 7.29, 11.41], "O45": [11.59, 2.15, 3.17], "O46": [0.45, 10.48, 7.79], "O47": [2.77, 2.06, 6.6], "O48": [2.87, 4.49, 3.97], "O49": [7.67, 5.64, 0.16], "O50": [9.03, -0.25, 7.83], "O51": [0.63, 6.06, 5.23], "O52": [3.76, 10.48, 6.22], "O53": [8.0, 10.67, 10.46], "O54": [8.98, 1.17, 2.35], "O55": [1.64, 1.67, 9.26], "O56": [5.71, 4.85, 5.12], "O57": [0.26, 1.12, 0.41], "O58": [8.79, 10.46, 4.99], "O59": [6.82, 1.4, 8.03], "O60": [1.27, 7.44, 8.21], "O61": [9.19, 7.98, 7.71], "O62": [7.86, 4.43, 8.14], "O63": [9.8, 8.12, 4.79], "O64": [3.57, 1.82, 3.9], "O65": [5.04, 8.04, 0.63], "O66": [2.92, 9.96, 8.8], "O67": [5.2, 10.19, 10.09], "O68": [8.83, 2.22, 5.49], "O69": [5.4, 2.26, 1.7], "O70": [1.91, 7.46, 2.98], "O71": [3.68, 7.68, 6.34], "O72": [5.12, 5.07, 2.12], "O73": [2.73, 2.16, 1.0], "O74": [2.94, 5.16, 6.44], "O75": [2.05, 4.72, 1.01], "O76": [7.92, 3.87, 2.69], "O77": [4.59, 1.72, 9.54], "O78": [6.85, 7.59, 5.31], "O79": [4.83, 3.87, 7.57], "O80": [2.47, 10.46, 0.33], "O81": [7.9, 6.83, 2.96], "O82": [4.1, 6.83, 9.28], "O83": [-0.35, 10.62, 2.59], "O84": [10.3, 5.34, 8.24], "O85": [6.23, 9.78, 7.26], "O86": [6.24, 10.34, 4.36], "O87": [10.07, 2.36, 8.57], "O88": [10.81, 4.73, 2.88], "O89": [7.68, 2.82, 10.48], "O90": [2.0, 4.4, 9.26], "O91": [10.4, 3.61, 0.18], "O92": [8.73, 5.08, 5.48], "O93": [10.6, 9.11, 10.46], "O94": [0.36, 3.59, 6.43], "O95": [6.38, 6.82, 8.09], "O96": [7.57, 8.02, 10.38], "O97": [6.04, 2.02, 5.14], "O98": [8.12, 9.28, 1.8], "O99": [5.14, -0.52, 1.96], "O100": [1.11, 9.32, 5.44], "O101": [5.18, 4.52, 10.42], "O102": [0.42, 0.77, 5.58], "O103": [10.32, 6.18, 10.9], "O104": [2.32, 10.29, 3.16], "Nb105": [7.95, 8.87, 3.91]}}, "gap_in_hse06_ev": 2.2, "gap_in_r2scan_ev": 1.2, "levels": [{"charges": "+2/+1", "above_valence_edge_in_hse06_ev": null, "below_conduction_edge_in_hse06_ev": null, "notes_on_hse06": ["Here there is no value, as a carrier is spread over the cell at charge +1."]}, {"charges": "+1/0", "above_valence_edge_in_hse06_ev": null, "below_conduction_edge_in_hse06_ev": null, "notes_on_hse06": ["Here there is no value, as a carrier is spread over the cell at charge +1 and 0."]}, {"charges": "0/−1", "above_valence_edge_in_hse06_ev": null, "below_conduction_edge_in_hse06_ev": null, "notes_on_hse06": ["Here there is no value, as a carrier is spread over the cell at charge 0 and −1."]}], "states_in_hse06": [{"charge": "+2", "unpaired_electrons": 0, "lowest_of_the_charges_tried_at_fermi_levels": "throughout the gap", "formation_energy_in_r2scan_ev": -6.82, "correction_included_in_hse06_ev": 0.48, "bonds_of_the_added_Nb": "O at 1.85, O at 1.93, O at 2.00, O at 2.01, O at 2.15, O at 2.17 Å", "unpaired_electrons_tried_in_either_method": [0], "starts": {"HSE06": 1, "r²SCAN": 6}, "largest_force_ev_per_angstrom": 0.029, "relaxed_positions_of_atoms_that_moved_over_0.15_angstrom": {"In5": [8.32, 6.18, 7.26], "In15": [4.16, 3.51, 5.48], "In17": [5.59, 1.02, 3.42], "In18": [9.53, 3.48, 7.0], "In21": [2.6, 0.61, 5.16], "In25": [5.05, 9.06, 5.51], "In28": [7.6, 9.07, 8.6], "In31": [10.79, 7.44, 9.38], "In37": [3.57, 8.9, 2.21], "O44": [2.07, 7.2, 11.08], "O50": [8.9, -0.39, 7.78], "O61": [9.27, 7.96, 7.85], "O62": [7.91, 4.27, 8.19], "O63": [9.45, 8.09, 4.8], "O64": [3.71, 1.98, 3.91], "O65": [4.9, 8.1, 0.69], "O70": [1.97, 7.56, 2.86], "O78": [6.79, 7.85, 5.09], "O87": [10.07, 2.17, 8.53], "O95": [6.54, 6.84, 8.06], "O98": [8.01, 9.28, 2.02], "O100": [0.8, 8.98, 5.49]}}, {"charge": "+1", "unpaired_electrons": 1, "carriers": "some spread over the cell", "bonds_of_the_added_Nb": "O at 1.85, O at 1.93, O at 2.00, O at 2.00, O at 2.16, O at 2.17 Å", "atoms_with_most_spin": [{"atom": "In37", "spin": 0.02, "from_the_added_atom_angstrom": 4.7, "bonds": "O at 2.12, O at 2.20, O at 2.20, O at 2.21, O at 2.22 Å"}], "unpaired_electrons_tried_in_either_method": [1], "starts": {"HSE06": 2, "r²SCAN": 8}, "largest_force_ev_per_angstrom": 0.017, "relaxed_positions_of_atoms_that_moved_over_0.15_angstrom": {"In5": [8.33, 6.17, 7.25], "In15": [4.16, 3.5, 5.48], "In17": [5.59, 1.02, 3.41], "In18": [9.53, 3.47, 7.0], "In21": [2.59, 0.61, 5.15], "In25": [5.02, 9.07, 5.47], "In28": [7.55, 9.02, 8.55], "In31": [10.78, 7.45, 9.37], "In37": [3.55, 8.89, 2.18], "O44": [2.11, 7.2, 11.11], "O50": [8.87, -0.42, 7.8], "O52": [3.61, 10.53, 6.19], "O61": [9.28, 7.95, 7.84], "O62": [7.9, 4.27, 8.19], "O63": [9.45, 8.09, 4.79], "O64": [3.7, 1.97, 3.9], "O78": [6.78, 7.86, 5.08], "O85": [6.07, 9.76, 7.2], "O87": [10.06, 2.15, 8.53], "O95": [6.56, 6.87, 8.05], "O98": [8.0, 9.28, 2.03], "O100": [0.79, 8.98, 5.49]}}, {"charge": "0", "unpaired_electrons": 0, "carriers": "some spread over the cell", "bonds_of_the_added_Nb": "O at 1.85, O at 1.93, O at 1.99, O at 2.00, O at 2.14, O at 2.16 Å", "other_minima": [{"uncorrected_energy_over_this_in_hse06_ev": 0.64, "unpaired_electrons": 2}], "unpaired_electrons_tried_in_either_method": [0, 2], "starts": {"HSE06": 5, "r²SCAN": 12}, "largest_force_ev_per_angstrom": 0.041, "relaxed_positions_of_atoms_that_moved_over_0.15_angstrom": {"In5": [8.3, 6.15, 7.23], "In9": [8.47, 1.06, 9.37], "In17": [5.57, 0.97, 3.38], "In18": [9.51, 3.45, 7.01], "In21": [2.56, 0.6, 5.13], "In25": [4.97, 9.06, 5.4], "In28": [7.48, 8.98, 8.48], "In31": [10.69, 7.48, 9.35], "O50": [8.83, -0.44, 7.81], "O52": [3.57, 10.5, 6.15], "O53": [7.98, 10.72, 10.66], "O62": [7.88, 4.27, 8.18], "O63": [9.44, 8.08, 4.78], "O64": [3.69, 1.93, 3.87], "O78": [6.75, 7.85, 5.07], "O85": [6.04, 9.79, 7.12], "O87": [10.03, 2.13, 8.55], "O95": [6.54, 6.89, 8.04], "O98": [8.01, 9.28, 2.03], "O100": [0.75, 8.95, 5.53]}}, {"charge": "−1", "unpaired_electrons": 1, "carriers": "some spread over the cell", "bonds_of_the_added_Nb": "O at 2.05, O at 2.06, O at 2.06, O at 2.08, O at 2.09, O at 2.11 Å", "atoms_with_most_spin": [{"atom": "Nb105", "spin": 0.75}], "unpaired_electrons_tried_in_either_method": [1, 3], "starts": {"HSE06": 2, "r²SCAN": 12}, "largest_force_ev_per_angstrom": 0.037, "relaxed_positions_of_atoms_that_moved_over_0.15_angstrom": {"In14": [5.84, 6.25, 3.52], "In17": [5.6, 0.93, 3.39], "In19": [10.0, 6.16, 4.23], "In21": [2.62, 0.62, 5.12], "In25": [5.02, 8.99, 5.5], "In28": [7.54, 9.14, 8.66], "In36": [2.01, 9.07, 7.08], "In41": [10.04, 9.37, 6.5], "O43": [10.4, 7.41, 2.53], "O47": [2.9, 2.18, 6.54], "O50": [8.88, -0.38, 7.79], "O52": [3.59, 10.48, 6.16], "O56": [5.81, 4.77, 4.99], "O58": [8.82, 10.28, 4.9], "O61": [9.14, 7.91, 7.91], "O63": [9.15, 7.8, 5.2], "O64": [3.74, 1.93, 3.86], "O78": [6.66, 7.64, 5.25], "O81": [7.7, 6.97, 2.94], "O84": [10.37, 5.26, 8.4], "O87": [10.01, 2.2, 8.52], "O97": [6.2, 1.92, 5.11], "O98": [8.07, 9.28, 1.97], "O100": [0.66, 8.91, 5.51], "O103": [10.33, 6.23, 11.06], "Nb105": [7.81, 8.76, 3.98]}}]}